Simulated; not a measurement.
{"formula": "Zn2Mn3O8", "space_group": "P6_3mc", "property": "spontaneous polarisation and its reversal", "method": {"name": "r²SCAN+U (U = 1.7 eV on Mn), with a search for a non-polar structure from which the Berry phase could be followed, at 0 K", "program": "The DFT code, with our own scripts for that search", "known_error": "The error of these figures isn't known, since our tests against measurement counted no such run."}, "notes": ["References were sought only in the crystal's primitive cell. An antipolar order that needs a larger cell wasn't tried, and could lie far lower, even below the crystal.", "The remaining notes are on the crystal's structure and ground state.", "In our tests on oxides, the gap in r²SCAN with a U missed measured ones by 0.5 eV on average, and was about as often too wide as too narrow.", "r²SCAN+U can choose the wrong magnetic order, or give one to a crystal that really has none."], "caution": "Some of these results are doubtful; see the notes after them.", "values": {"spontaneous_polarisation_μC_per_cm2": null, "switching_barrier_upper_bound_meV_per_atom": null, "polar_well_depth_upper_bound_meV_per_atom": null, "ideal_switching_field_upper_bound_MV_per_cm": null}, "structure": {"cell": {"a": 5.756, "c": 9.234}, "sites": [["Zn", "2b", "1/3", "2/3", 0], ["Zn", "2b", "1/3", "2/3", 0.3861], ["Mn", "6c", 0.1636, 0.8364, 0.6742], ["O", "2a", 0, 0, 0.0688], ["O", "2b", "1/3", "2/3", 0.7821], ["O", "6c", 0.158, 0.842, 0.2768], ["O", "6c", 0.482, 0.518, 0.5561]], "relaxed_in": "r²SCAN+U (U = 1.7 eV on Mn)", "starting_structure": "a calculated one from the Materials Project"}, "ground_state": {"method": "r²SCAN+U", "program": "dft", "energy_above_hull_meV_per_atom": 14, "magnetic_order": "ferromagnetic"}, "notes_on_the_results": {"notes": ["No polarisation or barrier is given. The reference is a non-polar structure halfway to the reversed crystal, but it came out with no gap, or one under 0.15 eV, which in a magnet may be a failing of the calculation. Each atom is taken straight to a nearby place of its kind in the reversed copy, so routes on which a group turns far, and most on which layers slide, aren't tried.", "Relaxed with its symmetry held, the reference has space group P6_3/mmc, and came out 796 meV per atom above the crystal.", "With its own axes and origin, it has a = 6.407 Å and c = 7.612 Å, with Zn at 4f (1/3, 2/3, 0.5731), Mn at 6h (0.1537, 0.3074, 0.25), O at 2a (0, 0, 0), O at 2c (1/3, 2/3, 0.25), O at 6g (0.5, 0, 0) and O at 6h (0.8131, 0.6262, 0.25).", "The reference lies so high that it says little of how firmly the crystal is polar, and no depth is given for the polar well.", "The search went on to far references, which take a large shear, or a shift of over 1.2 Å for some atom or 0.56 Å as a root mean square, but any that DFT was given couldn't be relaxed, or changed too far as it relaxed.", "The remaining notes are on the crystal's structure and ground state.", "The crystal lies 14 meV per atom above another structure of this formula, one built by analogy with a form of Co₂Mn₃O₈, in space group Pmn2_1."]}, "run_times": {"this_property": ["r²SCAN+U relaxation, 7 runs (26 atoms, spin-polarised): from 14 s (75 k-points, 2 steps) to 3.9 min (45 k-points, 31 steps) on 16 vCPUs, summing to 8.8 min.", "r²SCAN+U single point, 2 runs (26 atoms, spin-polarised): 19 s (147 k-points) and 31 s (120 k-points) on 16 vCPUs.", "Together these used 2.6 vCPU-hours."]}}